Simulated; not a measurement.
{"material": "amorphous SiO₂/largely crystalline HfO₂ with an oxide layer of 75% Ga and 25% W", "family": "dipole layers between amorphous silica and largely crystalline hafnia", "design": {"dopant": "W", "codopant": "Ga", "share": 75}, "added_cations_1e14_per_cm2": {"Ga": 5.44, "W": 1.81}, "method": "Learned potentials made this structure. NEP89 quenched the two films, and PET-MAD relaxed them, and then, with every mass set to 25 u, melted the middle of the stack at 5000 K, held it at 3200 K for 4.5 ps, cooled it to 1400 K in 9 ps and then to 100 K, and relaxed it. r²SCAN at 500 eV (PAW, Γ point, dipole correction) then relaxed it for up to 12 steps, towards 0.12 eV/Å. Atoms tagged 0 stayed where the potentials put them, and those tagged 2 moved as one body. The undoped stacks' and crystalline oxides' values were calculated beforehand in the DFT code, with the same PAW files. A threshold shift is the vacuum step of a blank, which is the same stack with a layer of HfO₂, less this stack's.", "check_against_measurements": "This method missed its check: for six elements, differences between mean shifts were 0.32 V off, where 0.25 was allowed and predicting no change gives 0.44. That supports a large change's direction, and not its size. The other quantities are unchecked. No measured shift was compared for Ga. No measured shift was compared for W.", "limits": "There is no silicon channel, gate metal or fixed charge, and the layer was put at the interface by hand. The potentials have no explicit long-range electrostatics. PET-MAD's energies favour large dipoles more than r²SCAN's do, so it probably exaggerates differences between layers. The slab's free faces can set its gap. The melt's height is fixed by an assumed volume for each oxide, which the added thickness mostly repeats.", "note": "This is one small glass. Its step scatters from glass to glass by 0.6 to 1.2 V, depending on the layer, so only the mean of many is a prediction. A state's shares are as the DFT code divides it among the atoms, and another division would give other shares.", "zero_of_the_shifts": "The blank only adds HfO₂ to HfO₂, which should shift nothing, yet its vacuum step lies 0.26 ± 0.05 V from that of the stack with no layer, for an unknown cause. So the zero of these shifts is unsure by about that much, and those from the blank were mostly more negative than the measured ones.", "threshold_shift_of_all_cells_V": {"mean": 0.185, "standard_error": 0.071, "cells": 127, "mean_from_the_stack_with_no_layer": 0.453}, "r2SCAN": {"vacuum_step_hafnia_less_silica_eV": -2.534, "slab_gap_eV": 2.506, "highest_filled_state_shares": {"Si": 0.03, "O": 0.96, "Hf": 0.0, "Ga": 0.0, "W": 0.0}, "lowest_empty_state_shares": {"Si": 0.0, "O": 0.38, "Hf": 0.09, "Ga": 0.0, "W": 0.53}, "threshold_shift_V": 0.75, "largest_force_left_eV_per_angstrom": 0.1, "dopants": {"Ga": {"effective_coordination_number": 3.99, "oxygen_bond_angstrom": 1.867, "share_of_its_oxygens_on_Si": 0.32, "share_of_its_oxygens_on_Hf": 0.63}, "W": {"effective_coordination_number": 5.12, "oxygen_bond_angstrom": 1.885, "share_of_its_oxygens_on_Si": 0.0, "share_of_its_oxygens_on_Hf": 0.92}}, "Si_O_Si_bridges": 42, "oxygens_on_one_Si": 12, "O_O_bonds": 0}, "structure_from_the_learned_potentials": {"cell_angstrom": [10.5, 10.5, 29.0], "elements": "Si Si Si O O Si O Si O O O O O Si O Si O Si O O O Si O O Si O O O O O Si Si Si O Si Si O Si O O O O Si O Si O O O O O Si Si O O O Si Si O O O Si O O Si O O O O O O O O O O Hf O Hf Hf Hf O O Hf O O O O O O Hf Hf O Hf Hf O O Hf Hf O O Hf Hf Hf O O O Hf O Hf O Hf Hf O O O O O Hf O O Hf O O O O O O O O O O Hf O O O O O Hf O O Hf O O O Hf O O Ga W W O O O Ga O O O O Ga O Ga O O O O O Ga Ga", "tags": "01111111100001010101110111110010001100111110011111000000000100001001011121112222112112211221212212122121211122121112112211112121121122212122222111111111111111111111111", "positions_angstrom": [[6.223, 4.49, 6.471], [6.31, 4.568, 9.556], [8.396, 2.564, 10.686], [4.062, 2.785, 12.063], [9.33, 5.286, 14.357], [1.444, 5.668, 10.652], [0.916, 5.002, 9.285], [9.932, 7.301, 12.068], [0.23, 5.914, 11.744], [4.187, 0.811, 5.82], [7.568, 8.087, 5.922], [6.368, 3.982, 7.999], [7.666, 4.291, 5.723], [7.001, 7.454, 12.88], [9.73, 7.758, 7.403], [4.729, 1.326, 11.894], [4.166, 2.169, 8.014], [0.286, 0.971, 14.285], [9.373, 4.705, 7.657], [8.789, 2.504, 12.245], [3.906, 0.247, 12.777], [2.508, 9.944, 12.712], [4.89, 8.663, 6.275], [10.394, 8.373, 10.952], [7.782, 5.148, 14.799], [6.944, 6.055, 9.794], [7.686, 5.322, 16.397], [6.716, 9.239, 10.365], [3.679, 10.112, 8.114], [10.27, 10.38, 7.131], [7.317, 10.369, 9.343], [9.988, 9.17, 8.144], [6.169, 7.696, 6.731], [6.127, 0.39, 8.296], [6.503, 7.629, 10.039], [4.041, 4.343, 11.634], [9.416, 6.224, 5.373], [9.2, 7.764, 5.868], [9.653, 3.194, 9.885], [2.474, 4.686, 11.366], [2.591, 8.661, 13.657], [7.273, 8.801, 13.855], [1.362, 8.564, 10.26], [8.571, 9.499, 8.822], [10.389, 3.931, 8.67], [5.912, 7.423, 11.656], [8.007, 1.132, 10.05], [7.13, 3.541, 10.467], [2.09, 7.108, 10.257], [7.223, 3.635, 14.44], [9.216, 4.729, 6.027], [3.746, 9.859, 6.494], [6.428, 7.874, 8.354], [5.076, 3.48, 5.865], [2.205, 9.547, 5.953], [0.645, 10.102, 5.797], [0.906, 2.618, 6.128], [0.977, 9.071, 8.765], [0.717, 1.18, 5.325], [4.815, 4.614, 10.216], [3.995, 2.358, 6.394], [5.842, 6.102, 6.432], [2.51, 2.918, 6.002], [4.596, 0.791, 8.777], [4.501, 0.903, 10.344], [0.59, 2.769, 7.748], [10.373, 3.712, 5.451], [2.241, 9.578, 11.139], [10.183, 8.895, 5.102], [8.337, 7.17, 11.979], [6.264, 1.31, 12.278], [4.563, 5.197, 12.886], [9.726, 4.64, 22.076], [9.272, 0.379, 13.964], [7.603, 4.63, 18.287], [6.66, 8.295, 17.994], [0.977, 0.505, 22.369], [6.226, 8.414, 23.466], [2.722, 3.167, 23.468], [6.226, 9.887, 22.076], [8.293, 3.049, 19.448], [9.729, 1.704, 19.778], [6.225, 1.915, 21.883], [1.117, 8.432, 19.311], [2.884, 6.167, 18.21], [4.474, 1.87, 23.841], [0.975, 1.875, 23.841], [4.487, 1.072, 20.152], [6.319, 1.902, 19.302], [9.725, 3.169, 23.468], [2.727, 9.89, 22.082], [9.705, 7.088, 19.649], [6.222, 3.166, 23.467], [0.444, 0.026, 15.673], [0.975, 7.123, 23.842], [9.728, 8.418, 23.47], [4.694, 7.8, 17.183], [2.726, 1.918, 21.882], [2.908, 8.993, 17.039], [4.475, 0.503, 22.368], [4.473, 5.752, 22.361], [9.573, 9.084, 14.915], [6.228, 7.164, 21.879], [4.467, 6.063, 20.337], [7.971, 1.871, 23.839], [0.84, 9.427, 17.543], [9.689, 5.456, 18.485], [2.636, 1.8, 19.711], [7.976, 7.12, 23.835], [0.974, 5.757, 22.365], [6.21, 7.318, 19.784], [0.971, 4.317, 23.894], [3.006, 3.668, 18.988], [1.016, 0.709, 20.336], [4.68, 1.58, 17.61], [4.474, 4.312, 23.889], [1.176, 4.719, 18.449], [8.142, 9.493, 16.307], [9.731, 1.92, 21.884], [2.726, 8.416, 23.468], [1.026, 6.007, 20.207], [2.209, 0.628, 17.999], [6.835, 0.354, 17.973], [7.928, 0.57, 20.138], [7.974, 4.313, 23.89], [7.808, 6.0, 20.07], [9.728, 9.89, 22.081], [4.4, 8.357, 19.213], [5.113, 9.598, 16.171], [6.224, 4.637, 22.076], [2.731, 7.371, 19.822], [0.428, 2.543, 14.441], [4.477, 7.118, 23.834], [2.724, 7.167, 21.881], [9.736, 7.169, 21.882], [1.286, 0.418, 13.159], [7.974, 5.752, 22.363], [9.503, 8.304, 18.001], [2.722, 4.64, 22.079], [7.975, 0.502, 22.368], [4.477, 9.56, 23.893], [7.974, 9.562, 23.893], [0.978, 9.566, 23.898], [0.562, 4.476, 14.691], [0.884, 4.42, 16.569], [5.68, 6.08, 18.097], [6.055, 2.907, 15.805], [3.69, 0.35, 16.785], [8.062, 9.636, 18.431], [0.692, 8.038, 15.987], [3.167, 1.096, 15.363], [5.833, 3.842, 19.391], [4.396, 4.86, 18.842], [4.597, 3.988, 15.769], [8.021, 8.54, 19.992], [6.602, 1.269, 14.949], [3.991, 6.93, 15.531], [7.52, 1.969, 13.414], [10.25, 7.878, 13.53], [4.046, 5.252, 14.603], [9.705, 0.225, 18.287], [6.963, 2.91, 17.382], [0.672, 2.969, 19.228], [2.123, 5.689, 14.369], [6.883, 6.263, 14.004], [2.197, 7.503, 14.955], [6.68, 9.978, 15.228]]}, "structure_after_r2SCAN": {"cell_angstrom": [10.5, 10.5, 29.0], "elements": "Si Si Si O O Si O Si O O O O O Si O Si O Si O O O Si O O Si O O O O O Si Si Si O Si Si O Si O O O O Si O Si O O O O O Si Si O O O Si Si O O O Si O O Si O O O O O O O O O O Hf O Hf Hf Hf O O Hf O O O O O O Hf Hf O Hf Hf O O Hf Hf O O Hf Hf Hf O O O Hf O Hf O Hf Hf O O O O O Hf O O Hf O O O O O O O O O O Hf O O O O O Hf O O Hf O O O Hf O O Ga W W O O O Ga O O O O Ga O Ga O O O O O Ga Ga", "tags": "01111111100001010101110111110010001100111110011111000000000100001001011121112222112112211221212212122121211122121112112211112121121122212122222111111111111111111111111", "positions_angstrom": [[6.223, 4.49, 6.471], [6.281, 4.54, 9.548], [8.398, 2.567, 10.663], [4.023, 2.717, 12.104], [9.147, 5.112, 14.153], [1.427, 5.607, 10.614], [0.946, 5.0, 9.216], [9.861, 7.209, 11.978], [0.159, 5.821, 11.656], [4.187, 0.811, 5.82], [7.568, 8.087, 5.922], [6.368, 3.982, 7.999], [7.666, 4.291, 5.723], [6.906, 7.39, 12.762], [9.73, 7.758, 7.403], [4.664, 1.252, 11.872], [4.166, 2.169, 8.014], [0.15, 0.824, 14.135], [9.373, 4.705, 7.657], [8.75, 2.477, 12.235], [3.858, 0.168, 12.771], [2.459, 9.867, 12.651], [4.89, 8.663, 6.275], [10.383, 8.311, 10.927], [7.608, 5.041, 14.629], [6.864, 6.036, 9.778], [7.509, 5.231, 16.22], [6.72, 9.229, 10.36], [3.679, 10.112, 8.114], [10.27, 10.38, 7.131], [7.319, 10.366, 9.34], [9.988, 9.17, 8.144], [6.169, 7.696, 6.731], [6.127, 0.39, 8.296], [6.461, 7.627, 10.0], [3.99, 4.256, 11.593], [9.416, 6.224, 5.373], [9.2, 7.764, 5.868], [9.673, 3.219, 9.912], [2.416, 4.581, 11.328], [2.503, 8.58, 13.59], [7.193, 8.716, 13.752], [1.353, 8.509, 10.232], [8.571, 9.499, 8.822], [10.389, 3.931, 8.67], [5.802, 7.415, 11.574], [8.021, 1.139, 10.022], [7.136, 3.547, 10.468], [2.077, 7.052, 10.271], [6.988, 3.561, 14.269], [9.216, 4.729, 6.027], [3.746, 9.859, 6.494], [6.428, 7.874, 8.354], [5.076, 3.48, 5.865], [2.205, 9.547, 5.953], [0.645, 10.102, 5.797], [0.906, 2.618, 6.128], [0.977, 9.071, 8.765], [0.717, 1.18, 5.325], [4.777, 4.5, 10.191], [3.995, 2.358, 6.394], [5.842, 6.102, 6.432], [2.51, 2.918, 6.002], [4.596, 0.791, 8.777], [4.399, 0.871, 10.332], [0.59, 2.769, 7.748], [10.373, 3.712, 5.451], [2.259, 9.517, 11.078], [10.183, 8.895, 5.102], [8.26, 7.122, 11.874], [6.217, 1.195, 12.172], [4.483, 5.158, 12.821], [9.469, 4.539, 21.839], [9.143, 0.232, 13.794], [7.382, 4.522, 18.089], [6.444, 8.193, 17.782], [0.72, 0.404, 22.132], [5.969, 8.312, 23.228], [2.465, 3.066, 23.231], [5.969, 9.786, 21.839], [8.034, 2.952, 19.286], [9.49, 1.617, 19.546], [5.969, 1.814, 21.646], [0.878, 8.33, 19.151], [2.621, 6.064, 17.969], [4.217, 1.769, 23.604], [0.719, 1.774, 23.604], [4.229, 0.983, 19.916], [6.076, 1.816, 19.085], [9.469, 3.068, 23.231], [2.47, 9.789, 21.845], [9.475, 6.982, 19.426], [5.966, 3.065, 23.23], [0.275, -0.11, 15.527], [0.719, 7.022, 23.604], [9.472, 8.317, 23.233], [4.48, 7.741, 16.98], [2.469, 1.816, 21.645], [2.722, 8.935, 16.915], [4.219, 0.402, 22.13], [4.217, 5.651, 22.124], [9.373, 8.958, 14.773], [5.972, 7.063, 21.642], [4.208, 5.923, 20.095], [7.715, 1.77, 23.602], [0.643, 9.338, 17.385], [9.451, 5.347, 18.284], [2.376, 1.722, 19.478], [7.72, 7.02, 23.598], [0.718, 5.656, 22.128], [5.967, 7.206, 19.553], [0.715, 4.216, 23.657], [2.758, 3.575, 18.746], [0.765, 0.61, 20.102], [4.493, 1.527, 17.366], [4.217, 4.211, 23.652], [0.934, 4.62, 18.199], [7.941, 9.431, 16.149], [9.475, 1.819, 21.647], [2.47, 8.315, 23.231], [0.786, 5.887, 19.979], [1.995, 0.574, 17.775], [6.565, 0.23, 17.784], [7.697, 0.466, 19.921], [7.717, 4.212, 23.653], [7.568, 5.894, 19.859], [9.471, 9.789, 21.844], [4.177, 8.242, 19.04], [4.891, 9.529, 15.944], [5.968, 4.536, 21.839], [2.495, 7.248, 19.589], [0.28, 2.39, 14.329], [4.22, 7.018, 23.597], [2.468, 7.066, 21.644], [9.48, 7.068, 21.645], [1.19, 0.307, 13.036], [7.718, 5.651, 22.126], [9.276, 8.198, 17.807], [2.466, 4.539, 21.842], [7.719, 0.401, 22.131], [4.221, 9.459, 23.656], [7.718, 9.461, 23.656], [0.721, 9.465, 23.661], [0.386, 4.327, 14.431], [0.624, 4.343, 16.322], [5.436, 5.999, 17.864], [5.843, 2.816, 15.637], [3.49, 0.285, 16.582], [7.829, 9.551, 18.242], [0.518, 7.917, 15.893], [2.939, 1.025, 15.166], [5.577, 3.745, 19.148], [4.152, 4.754, 18.548], [4.392, 3.912, 15.68], [7.772, 8.45, 19.793], [6.458, 1.193, 14.82], [3.775, 6.832, 15.381], [7.422, 1.895, 13.31], [10.167, 7.716, 13.472], [3.844, 5.159, 14.49], [9.465, 0.132, 18.079], [6.799, 2.791, 17.189], [0.43, 2.865, 18.978], [1.939, 5.572, 14.194], [6.761, 6.206, 13.871], [1.958, 7.377, 14.783], [6.495, 9.909, 15.062]]}, "run_times": ["melt and quench of 2 cells with the learned potential PET-MAD, 64 runs (167 atoms): 2,090 to 6,713 s each on 4 vCPUs (AMD EPYC, Intel Xeon).", "r²SCAN relaxation, 127 runs (167 atoms): 114 to 1,337 s each on 16 vCPUs (AMD EPYC, Intel Xeon).", "HSE06 single point, 4 runs (167 atoms): 432 to 1,443 s each on 16 vCPUs (AMD EPYC, Intel Xeon)."]}